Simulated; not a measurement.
{"series": "infrared bands: elimination from an adsorbed fragment, as the site's atoms change (reaction: SiH₂Cl* → SiH* + HCl(g); crystal: Si; face: (110); cover of the other sites: H; site: two bonded surface atoms)", "what_changes": "the site's atoms", "about": "These values are gathered from the members' own records, and the series may have further members that aren't given here. A pair of members is compared in the methods that have both. The methods disagree on it if two put it in opposite orders, each by more than any stated margin, and it's otherwise too close to tell if one is within that margin. Signs are counted likewise. A percentage is null where the mean size is within the margin. Agreement between methods doesn't show that they're right.", "quantities": [{"quantity": "the harmonic wavenumber of the mean M–H stretch of MH, after the step, in cm⁻¹", "methods_and_checks": ["Plane-wave PAW DFT on slabs in VASP 6.6.1, with each method's force constants at its own minimum, for the atoms around the named group alone. In the quantity's name, M stands for an added group's central atom, A for one of the face's own atoms other than C, N, O or a chalcogen, and Hal for a halogen. A mean is over r²SCAN+rVV10's modes of that motion, by our code's assignment, whatever their phase or intensity, so neither it nor a highest mode need be where a member's band peaks. The other methods' modes are matched to those. Anharmonicity, which these values lack, lowers a stretch of H by about 4%, or more if it's hydrogen-bonded. Against 31 measured bands of groups on semiconductors, r²SCAN+rVV10's wavenumbers (with anharmonicity for stretches of H, and otherwise harmonic) are a median 0.6% off, or 12 cm⁻¹, with 12 too high. 30 are within 6%, and the worst is 7% off. Of 23 differences of 20 cm⁻¹ or more between like bands, 23 have the right sign, and their median error is 30%. That passed our marks, which were a median of 2.5%, nine in ten within 6%, four signs in five, and differences to 50%."], "members": [{"member": "at two bonded surface atoms (Ge–SiH₂Cl and Ge–H)", "note": "Here it's the mean Si–H stretch of SiH on Ge.", "r²SCAN+rVV10": 2021.0, "rev-vdW-DF2": 1937.0, "PBEsol": 1933.0}, {"member": "at two bonded surface atoms (Si–SiH₂Cl and Si–H)", "note": "Here it's the mean Si–H stretch of SiH on Si.", "r²SCAN+rVV10": 2021.0, "rev-vdW-DF2": 1939.0, "PBEsol": 1936.0}], "agreement": {"margin": 10.0, "all methods": {"on_each_member's_sign": {"agree": 2, "disagree": 0}, "on_each_pair's_order": {"agree": 0, "disagree": 0, "too_close_to_tell": 1}}, "rev-vdW-DF2 against r²SCAN+rVV10": {"on_each_member's_sign": {"agree": 2, "disagree": 0}, "on_each_pair's_order": {"agree": 0, "disagree": 0, "too_close_to_tell": 1}, "mean_difference": -83.0, "mean_absolute_difference_as_percent_of_the_mean_size": 4.1, "mean_absolute_difference_in_changes_between_members_as_percent_of_their_mean_size": null}, "PBEsol against r²SCAN+rVV10": {"on_each_member's_sign": {"agree": 2, "disagree": 0}, "on_each_pair's_order": {"agree": 0, "disagree": 0, "too_close_to_tell": 1}, "mean_difference": -86.5, "mean_absolute_difference_as_percent_of_the_mean_size": 4.3, "mean_absolute_difference_in_changes_between_members_as_percent_of_their_mean_size": null}}}]}